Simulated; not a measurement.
{"formula": "Sr2ZnS3", "space_group": "Pnma", "property": "lattice thermal conductivity", "of": {"temperature_K": 300}, "method": {"name": "the phonons' Boltzmann equation with three-phonon, four-phonon and isotope scattering, and wave-like tunnelling between branches, on forces from r²SCAN", "program": "The DFT code, phono3py 4.13 and FourPhonon 1.3, with our own scripts for the force constants", "known_error": "In our test of r²SCAN near 300 K on 44 crystals that are bonded in three dimensions, it lay typically 13% above single crystals' measured values and 50% above polycrystals', and one in ten was off by a factor of 2."}, "notes": ["The crystal is taken as perfectly ordered, and any mixing of its elements on one kind of site, as in a solid solution, would usually lower the conductivity, and greatly if their masses differ widely.", "The conductivity is a mean over directions, for the perfect lattice as it is at 0 K, whether or not that survives to this temperature.", "The force constants were fitted to the forces in 58 randomly displaced supercells, with Born charges found by perturbation theory with r²SCAN.", "The strongest bonds set the cubic forces' share, which says little of a loosely held atom.", "The carriers' medians are weighted by the heat that each mode carries, and that of the free path needn't be the product of the other two. These medians follow whichever modes still carry the heat, so more scattering can raise them.", "The carriers' speed along a direction is only its part that way, and the figures that name no direction are of the mean.", "Branches are counted from the lowest at each wavevector.", "The phonons' mesh has 273 wavevectors, and a listed mode's share of the heat is that of all its equivalent wavevectors together. The modes nearest Γ also stand for the longer waves that the mesh misses, so their shares, and those of the lowest frequencies, depend on the mesh.", "Tunnelling between branches is in the conductivity, and is left out of the shares of the heat and of the medians.", "The grains' walls are taken to scatter every phonon. The values by axis within one grain have the bulk crystal's tunnelling.", "An element's sites are numbered in the order in which the structure lists them.", "Wavevectors q are in the reciprocal axes of the conventional cell.", "The remaining notes are on the crystal's structure and ground state.", "The gap in r²SCAN is typically 20 to 30% too narrow, by our tests."], "structure": {"cell": {"a": 8.481, "b": 4.072, "c": 16.438}, "sites": [["Sr", "4c", 0.0804, 0.25, 0.2149], ["Sr", "4c", 0.2424, 0.25, 0.9579], ["Zn", "4c", 0.128, 0.25, 0.6338], ["S", "4c", 0.0061, 0.25, 0.4006], ["S", "4c", 0.1812, 0.25, 0.7737], ["S", "4c", 0.3737, 0.25, 0.5719]], "relaxed_in": "r²SCAN", "starting_structure": "a calculated one from the Materials Project"}, "values": {"conductivity_W_per_m_K": 2.0, "conductivity_by_axis_W_per_m_K": {"a": 1.6, "b": 3.0, "c": 1.5}, "isotopically_pure_conductivity_W_per_m_K": 2.1, "conductivity_in_100_nm_grains_W_per_m_K": 1.6, "conductivity_by_axis_within_one_100_nm_grain_W_per_m_K": {"a": 1.3, "b": 2.4, "c": 1.1}, "frequency_below_which_heat_is_carried_in_100_nm_grains_cm-1": {"50%": 60, "90%": 138}, "percent_of_heat_by_the_lowest_three_branches_in_100_nm_grains": 43, "lattice_thermal_diffusivity_mm2_per_s": 1.2, "isochoric_heat_capacity_MJ_per_m3_K": 1.64, "heat_carriers": {"median_free_path_nm": 20, "median_speed_km_per_s": 2.4, "median_lifetime_ps": 7.4, "percent_of_heat_capacity_that_carries_half_the_heat": 1.0}, "heat_carriers_along_the_best_direction": {"median_speed_km_per_s": 1.7, "median_lifetime_ps": 6.3, "percent_of_heat_capacity_that_carries_half_the_heat": 0.99}, "heat_carriers_along_the_worst_direction": {"median_speed_km_per_s": 2.0, "median_lifetime_ps": 10, "percent_of_heat_capacity_that_carries_half_the_heat": 0.26}, "frequency_below_which_heat_is_carried_cm-1": {"50%": 51, "90%": 126}, "percent_of_heat_by_frequency_cm-1": {"0 to 40": 33, "40 to 60": 27, "60 to 80": 15, "80 to 100": 8, "100 to 120": 5, "120 to 140": 4, "140 to 160": 2, "over 160": 5}, "percent_of_heat_by_branch": {"1": 18, "2": 17, "3": 15, "4": 5, "5": 11, "6": 5, "7 to 72": 29}, "modes_that_carry_the_most_heat": [{"branch": 3, "at": "q = (0, 1/13, 0)", "equivalent_wavevectors": 2, "frequency_cm-1": 32, "speed_km_per_s": 5.0, "lifetime_ps": 34, "percent_of_heat": 4.7}, {"branch": 5, "at": "q = (1/7, 1/13, 1/3)", "equivalent_wavevectors": 8, "frequency_cm-1": 52, "speed_km_per_s": 4.4, "lifetime_ps": 9.0, "percent_of_heat": 3.0}, {"branch": 3, "at": "q = (1/7, 1/13, 0)", "equivalent_wavevectors": 4, "frequency_cm-1": 42, "speed_km_per_s": 4.8, "lifetime_ps": 12, "percent_of_heat": 2.5}, {"branch": 5, "at": "q = (0, 1/13, 1/3)", "equivalent_wavevectors": 4, "frequency_cm-1": 44, "speed_km_per_s": 4.4, "lifetime_ps": 13, "percent_of_heat": 2.5}, {"branch": 5, "at": "q = (1/7, 0, 1/3)", "equivalent_wavevectors": 4, "frequency_cm-1": 42, "speed_km_per_s": 4.3, "lifetime_ps": 13, "percent_of_heat": 2.3}, {"branch": 2, "at": "q = (1/7, 1/13, 1/3)", "equivalent_wavevectors": 8, "frequency_cm-1": 32, "speed_km_per_s": 2.8, "lifetime_ps": 15, "percent_of_heat": 2.0}, {"branch": 1, "at": "q = (1/7, 1/13, 0)", "equivalent_wavevectors": 4, "frequency_cm-1": 23, "speed_km_per_s": 2.6, "lifetime_ps": 28, "percent_of_heat": 1.7}, {"branch": 3, "at": "q = (1/7, 0, 0)", "equivalent_wavevectors": 2, "frequency_cm-1": 25, "speed_km_per_s": 4.4, "lifetime_ps": 19, "percent_of_heat": 1.7}], "heat_capacity_weighted_anharmonic_linewidth_percent_of_frequency": 2.0, "cubic_forces_at_classical_thermal_displacements_percent_of_harmonic": 20, "four_phonon_percent_of_heat_carrying_phonons_scattering": 7, "tunnelling_percent_of_conductivity": 9}, "ground_state": {"method": "r²SCAN", "program": "dft", "energy_above_hull_meV_per_atom": 36, "magnetic_order": "none"}, "notes_on_the_results": {"notes": ["The conductivity would be 8% higher without four-phonon scattering, and 1% lower in the relaxation-time approximation.", "Our own correction for the longest sound waves, which phono3py's mesh samples poorly, gives 12% of the conductivity.", "Tunnelling isn't calculated again for the mean values without four-phonon scattering, with one isotope of each element and in grains, but is held at 0.19 W/(m K).", "By the fitted force constants, the lowest optical mode at Γ is 49 cm⁻¹, moving the atoms mostly along a, with 62% of its kinetic energy on Sr (47% on Sr1 and 15% on Sr2), 22% on S (15% on S2) and 16% on Zn; and the lowest mode of the waves that double the cell, at q = (0, 0, 1/2), is 27 cm⁻¹, moving the atoms mostly along b, with 53% of its kinetic energy on Sr (27% on Sr2 and 26% on Sr1), 28% on S and 19% on Zn. Under 40 cm⁻¹ the fit can be off by tens of cm⁻¹, and can hide a weak instability.", "A separate calculation of its harmonic spectrum, by frozen waves, found no imaginary mode at its own wavevectors."]}, "run_times": {"this_property": ["Drawing of randomly displaced supercells: 2 s on 4 vCPUs (AMD EPYC).", "r²SCAN single point, 28 runs: from 21 s to 1.9 min (both of those: 72 atoms, 4 k-points) on 4 vCPUs, summing to 29 min.", "r²SCAN single point, 32 runs: from 13 s (72 atoms, 4 k-points) to 71 s (120 atoms, 2×2×2 k-mesh) on 16 vCPUs (AMD EPYC), summing to 15 min.", "r²SCAN single point, 2 runs (4 k-points): 3 s (96 atoms) and 3 s (120 atoms) on one H100 GPU.", "r²SCAN DFPT permittivity and Born charges with their ground state (24 atoms, 30 k-points, further k-points of its own for the field's response): 67 s on 16 vCPUs (AMD EPYC).", "phono3py and FourPhonon, phonon Boltzmann transport with three-phonon scattering and randomly sampled four-phonon processes, after a fit of force constants to given forces (24 atoms, 273 three-phonon q-points): 4.4 min on 16 vCPUs (Intel Xeon).", "Together these used 7.4 vCPU-hours and 6 s of an H100."]}}